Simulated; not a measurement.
{"formula": "GdZrAu2Ga2", "space_group": "P-6m2", "property": "Mössbauer parameters", "of": {"nucleus": "197Au"}, "method": {"name": "r²SCAN", "program": "dft", "known_error": "Those of linear gold(I) were 11 to 38% too small, and those of square-planar gold(III) up to 1.9 mm/s off, most of all where the measured one is near zero. These runs use the DFT code's usual PAW data, as the ground state did."}, "notes": ["The hyperfine field rests on the calculated magnetic order, leaves out its orbital and dipolar parts, which can be as large, and isn't given as a value. It has hardly been tested at this nucleus, and may be several times off.", "Spin–orbit coupling is left out, which can move the gradients at and beside Gd and Au. In our tests it moved some heavy elements' by next to nothing, and Bi's in Bi₂Se₃ by over half.", "The gradients are those of the magnetic state, whose order, uneven filling of the orbitals or slight distortion can give a site a gradient or an asymmetry that the structure's symmetry forbids.", "The line was fitted to shifts from −1.47 to +2.45 mm/s, so one outside that range may be further off.", "The remaining notes are on the crystal's structure and ground state.", "r²SCAN can choose the wrong magnetic order in a metal."], "values": {"sites": {"Au": {"isomer_shift_mm_per_s": null, "quadrupole_splitting_mm_per_s": 3.5, "Vzz_1e21_V_per_m2": 33.0, "asymmetry": 0, "Vzz_axis": "along c", "contact_hyperfine_field_T": null}}}, "structure": {"cell": {"a": 4.46, "c": 6.903}, "sites": [["Gd", "1a", 0, 0, 0], ["Zr", "1b", 0, 0, 0.5], ["Au", "2h", "1/3", "2/3", 0.2684], ["Ga", "2i", "2/3", "1/3", 0.2935]], "relaxed_in": "r²SCAN", "starting_structure": "a calculated one, made by putting other elements into a structure from the Materials Project or the Crystallography Open Database and relaxing it with the learned potential PET-OMat"}, "ground_state": {"method": "r²SCAN", "program": "dft", "energy_above_hull_meV_per_atom": 8, "magnetic_order": "ferromagnetic"}, "notes_on_the_results": {"notes": ["The parameters are for atoms at rest. Velocities are for the γ ray of 77.3 keV. The splitting has the sign of eQVzz, for the ground level's tabulated quadrupole moment Q of +547 mb (Stone, IAEA, INDC(NDS)-0833, 2021).", "At Au the isomer shift comes out as +4.23 mm/s.", "At Au the calculation gives a contact hyperfine field of −35.8 T, counted as positive along the crystal's net spin moment.", "By Löwdin's projections in the DFT code, Au's d orbitals hold 9.53 electrons, and dxy + dx²−y² − (dxz + dyz)/2 − dz² is −0.08, with z along the axis of Vzz. These counts move charge from anions to cations, so they compare only between sites with like neighbours, and to about 0.03 electron. A positive imbalance makes Vzz more positive, but uneven p orbitals, which aren't counted, often outweigh it.", "The isomer shift is against a source in Pt, from the density at the nucleus by a straight line that is fitted to the measured shifts of 12 sites. It misses those by nearly a fifth of their range, so the shift isn't given as a value."]}, "run_times": {"this_property": ["r²SCAN single point with electric field gradients (6 atoms, 3,888 k-points, spin-polarised): 2.4 min on 4 vCPUs (Intel Xeon).", "r²SCAN single point with electric field gradients on a coarser k-mesh as a check (6 atoms, 1,764 k-points, spin-polarised): 2.2 min on 4 vCPUs (Intel Xeon).", "r²SCAN single point (6 atoms, 1,008 k-points, spin-polarised): 2.4 min on 4 vCPUs (Intel Xeon).", "Together these used 28 vCPU-minutes."]}}